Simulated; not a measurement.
{"formula": "LaGaAl2", "space_group": "Amm2", "property": "relaxed structure and formation energy", "method": {"name": "r²SCAN", "program": "dft", "known_error": "On alloys and other crystals with few anions or none in our tests, it missed measured formation enthalpies by 0.05 eV per atom and volumes by 1.5% on average. Its competing phases and elements may have used any of our builds. Put on one zero, their energies agreed within 0.13 meV per atom in nine of ten, but about one magnetic run in fifty ended in another state."}, "notes": ["A learned potential took the relaxation's first steps, and DFT finished it. No distortion of lower symmetry was looked for, except any that an order of spins or orbitals brings, so the crystal may be unstable against one.", "The hull is built from a list of measured and predicted phases of these elements, in the same method. Most of those were relaxed by a learned potential and then loosely by DFT, which in a few left the potential's cell as it was.", "The states at the Fermi level are averaged over about 0.1 eV.", "A label such as La1 counts that element's sites, in the structure's order.", "The formation energy is relative to double hcp La, α-Ga and fcc Al.", "Our list of phases has no other structure of this formula, so none was compared."], "structure": {"cell": {"a": 4.53, "b": 6.713, "c": 11.63}, "sites": [["La", "2a", 0, 0, 0], ["La", "2b", 0.5, 0, 0.3338], ["Ga", "4d", 0, 0.2064, 0.737], ["Al", "2a", 0, 0, 0.5353], ["Al", "2b", 0.5, 0, 0.801], ["Al", "4e", 0.5, 0.2053, 0.5981]], "relaxed_in": "r²SCAN", "before_relaxation": {"source": "a calculated one from the Open Quantum Materials Database", "space_group": "Amm2", "cell": {"a": 4.551, "b": 6.716, "c": 11.55}, "sites": [["La", "2a", 0, 0, 0], ["La", "2b", 0.5, 0, 0.331], ["Ga", "4d", 0, 0.2092, 0.7369], ["Al", "2a", 0, 0, 0.5299], ["Al", "2b", 0.5, 0, 0.8031], ["Al", "4e", 0.5, 0.2066, 0.5949]]}}, "values": {"formation_energy_eV_per_atom": -0.545, "energy_above_hull_meV_per_atom": 29, "cohesive_energy_eV_per_atom": 4.03, "band_gap_eV": 0.0, "states_at_fermi_level_per_eV_per_atom": 0.32, "unenhanced_sommerfeld_coefficient_mJ_per_K2_per_mol_of_atoms": 0.74, "density_g_per_cm3": 4.93, "volume_Å3_per_atom": 22.1, "magnetic_order": "none", "dimensions_of_bonding": 3, "is_polar": true, "nearest_neighbours_Å": {"Ga–Al": 2.72, "Al–Al": 2.73, "La–Ga": 3.21, "La–Al": 3.22}, "neighbours": {"La1": "8 Al (4 at 3.22, 2 at 3.24 and 2 at 3.38 Å) and 4 Ga (2 at 3.36 and 2 at 3.39 Å) [distorted anticuboctahedron]", "La2": "4 Ga at 3.21 Å and 8 Al (2 at 3.26, 2 at 3.37 and 4 at 3.38 Å) [distorted anticuboctahedron]", "Ga": "5 Al (1 at 2.72, 2 at 2.76 and 2 at 2.78 Å), 1 Ga at 2.77 Å and 4 La (2 at 3.21, 1 at 3.36 and 1 at 3.39 Å)", "Al1": "2 Ga at 2.72 Å, 4 Al at 2.75 Å and 4 La (2 at 3.26 and 2 at 3.38 Å)", "Al2": "2 Al at 2.73 Å, 4 Ga at 2.76 Å and 4 La (2 at 3.24 and 2 at 3.38 Å)", "Al3": "4 Al (1 at 2.73, 2 at 2.75 and 1 at 2.76 Å), 2 Ga at 2.78 Å and 4 La (2 at 3.22, 1 at 3.37 and 1 at 3.38 Å)"}, "lowest_mixture_of_other_formulas": [{"formula": "LaAl3", "space_group": "P6_3/mmc", "share_of_atoms": 0.5, "formation_energy_eV_per_atom": -0.481, "structure_is_from": "the Materials Project"}, {"formula": "LaGa2Al", "space_group": "C2/m", "share_of_atoms": 0.5, "formation_energy_eV_per_atom": -0.667, "structure_is_by_analogy": true}], "energy_above_that_mixture_meV_per_atom": 29}, "notes_on_the_results": {"notes": ["The relaxed crystal is itself among the listed phases, one from OQMD.", "No lower state came from starting with parallel or opposed spins."]}, "run_times": {"relaxation_and_ground_state": ["The learned potential PET-MAD, first guess at the structure, which DFT may not use (8 atoms): 11 s on 4 vCPUs (AMD EPYC).", "r²SCAN single point, 7 runs (8 atoms): from 9 s (192 k-points, light settings) to 20 s (480 k-points) on 4 vCPUs (AMD EPYC), summing to 1.7 min.", "r²SCAN single point, 4 runs (16 atoms, 96 k-points, spin-polarised, light settings): 9 to 16 s each on 16 vCPUs (AMD EPYC), summing to 52 s.", "r²SCAN relaxation, 2 runs (8 atoms): 10 s (252 k-points, 5 steps) and 13 s (480 k-points, 4 steps) on 16 vCPUs (AMD EPYC).", "r²SCAN single point with band energies (8 atoms, 240 k-points, bands at 219 k-points): 10 s on 16 vCPUs (AMD EPYC).", "Together these used 30 vCPU-minutes."]}}